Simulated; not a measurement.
{"formula": "K2Ga2O(BO3)2", "space_group": "P321", "property": "large polarons", "method": {"name": "r²SCAN, by Fröhlich's model and Feynman's solution of it, from the band masses, the Born charges and the vibrations at Γ", "program": "dft", "known_error": "In our tests on six simple semiconductors and halides, the electrons' coupling lay within 20% of the value that follows from measurements in five (listed by Devreese, arXiv:cond-mat/0004497) and was half of it in CuCl (whose measured phonon we took from memory), and holes, edges of d or f bands and compounds of Pb, Bi or Po weren't tested."}, "notes": ["Masses are in electron masses, at the polar phonons' energy from each band edge, and α is the Fröhlich coupling. The model leaves out short-range forces, which can trap a carrier whatever its α.", "Here k is in the reciprocal vectors of the cell that is given.", "The remaining notes are on the crystal's structure and ground state.", "The gap in r²SCAN is typically 20 to 30% too narrow, by our tests."], "caution": "Some of these results are doubtful; see the notes after them.", "structure": {"cell": {"a": 8.569, "c": 8.721}, "sites": [["K", "3e", 0.3518, 0, 0], ["K", "3f", 0.3208, 0, 0.5], ["Ga", "2c", 0, 0, 0.2054], ["Ga", "2d", "1/3", "2/3", 0.2723], ["Ga", "2d", "1/3", "2/3", 0.6849], ["B", "6g", -0.0002, 0.6647, 0.7571], ["O", "1a", 0, 0, 0], ["O", "2d", "1/3", "2/3", 0.4785], ["O", "6g", 0.0741, 0.8446, 0.7229], ["O", "6g", 0.1022, 0.5824, 0.7531], ["O", "6g", 0.1792, 0.7425, 0.2029]], "relaxed_in": "r²SCAN", "starting_structure": "a measured one from the Crystallography Open Database"}, "values": {"electron_frohlich_coupling": 3.63, "electron_polaron_binding_meV": 164, "electron_polaron_mass_m_e": 1.2, "hole_frohlich_coupling": 11.4, "hole_polaron_binding_meV": null, "hole_polaron_mass_m_e": null, "mean_longitudinal_polar_phonon_meV": 43}, "ground_state": {"method": "r²SCAN", "program": "dft", "energy_above_hull_meV_per_atom": 0, "magnetic_order": "none"}, "notes_on_the_results": {"notes": ["ε∞ is 2.53 and ε₀ is 7.09, and 1/ε∞ − 1/ε₀, as a mean over directions, is 0.254. The longitudinal polar modes that screen most lie between 13 and 168 meV. One mean stands for them only roughly.", "Electrons, at Γ: the conductivity mass is 0.52, and α uses ⟨√m⟩² = 0.52. Summed over the polar modes, α is 3.63, and with a mean phonon of 43 meV the length √(ħ/2mω) is 13.1 Å. The polaron is bound by 164 meV, and its mass is 1.2.", "Holes, at a point near k = (0, 0, 0.13): the conductivity mass is 4.8, and α uses ⟨√m⟩² = 5.1, over 2 bands. Summed over the polar modes, α is 11.36, and with a mean phonon of 42 meV the length √(ħ/2mω) is 4.2 Å. The polaron is bound by 703 meV, and its mass is 1300. With the band's anisotropy, the coupling adds to the polaron's mass, to first order, as α = 12.81 would in a round band. The bands' mixing, which is left out, would make the polaron heavier. By direction and band, the masses run from about 3.1 to 18 or more, so one mass stands for them only roughly. The polaron's binding and mass count as no value, since so strongly coupled a carrier may well trap itself and hop, which a large polaron's model doesn't describe.", "Each band within 0.12 eV of an edge is calculated out to 0.4 Å⁻¹ from it, and interpolated smoothly between the calculated directions. The conductivity mass is from the carriers' mean squared speed in those bands, by Boltzmann's weights. Their kT is set to two fifths of the phonons' energy, so that a parabolic band's current would be carried at that energy.", "For the coupling and the range of masses, a band is taken as a parabola in each direction, which understates α and the polaron's mass where it flattens further out. Where it doesn't reach the phonons' energy, the parabola is fitted where it comes nearest to that, and is rough. In the coupling, a split-off band counts by its Boltzmann factor at 300 K, or is left out if it's over 0.04 eV away and flat in some direction. A polaron's mass is the conductivity mass times the factor that Feynman's whole solution gives for the ellipsoid that best fits its band.", "The lowest vibration at Γ, at 21 cm⁻¹, is too near zero to tell whether the crystal would distort."]}, "run_times": {"this_property": ["r²SCAN DFPT Γ-point phonons, permittivity and Born charges with their ground state (39 atoms, 18 k-points, further k-points of its own for the field's response): 6.6 min on 16 vCPUs (Intel Xeon).", "r²SCAN single point with band energies, 2 runs (39 atoms, 18 k-points): 42 s (bands at 56 k-points) and 62 s (bands at 71 k-points) on 16 vCPUs (Intel Xeon).", "r²SCAN single point with band energies (39 atoms, 18 k-points, bands at 1 k-point): 23 s on 4 vCPUs (Intel Xeon).", "Together these used 2.3 vCPU-hours."]}}